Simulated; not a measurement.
{"formula": "Na3ReO4(OH)2", "space_group": "P2_1/m", "property": "refractive index and optical absorption", "method": {"name": "r²SCAN by independent particles, moved to HSE06's gap, without excitons, local fields, phonons or spin–orbit coupling", "program": "dft", "known_error": "In our tests on 54 crystals with direct gaps over 1.2 eV, it missed the refractive index measured below the gap by 3% on average, while Abbe numbers were about a quarter too high, and absorption near the edge was often only half the measured."}, "notes": ["If p, d or f levels of Re form a band edge, spin–orbit coupling mixes them, which can brighten a weak or forbidden transition, though not one that parity forbids.", "The onsets share the error of HSE06's gap. In our tests on 35 oxides of early transition metals to which it gave over 4 eV, HSE06's gap was always wider than the measured one, mostly an edge of absorption, by 1.0 eV on average.", "Coordinates of k are in the reciprocal axes of the conventional cell.", "The remaining notes are on the crystal's structure and ground state.", "The gap in r²SCAN is typically 20 to 30% too narrow, by our tests."], "structure": {"cell": {"a": 5.736, "b": 9.235, "c": 5.844, "beta": 117.02}, "sites": [["Na", "2e", 0.0367, 0.25, 0.4907], ["Na", "4f", 0.4467, 0.0784, 0.2542], ["Re", "2e", 0.7767, 0.25, 0.8807], ["O", "2e", 0.1267, 0.25, 0.0152], ["O", "2e", 0.4659, 0.25, 0.5994], ["O", "4f", 0.1761, 0.5846, 0.3595], ["O", "4f", 0.2654, 0.6076, 0.9379], ["H", "4f", 0.0127, 0.5337, 0.2614]], "relaxed_in": "r²SCAN", "starting_structure": "a guess, made by putting other elements into another crystal's structure, and relaxing or resizing it with learned potentials"}, "values": {"refractive_index_at_long_wavelengths": 1.85, "electronic_permittivity": 3.42, "refractive_index_at_589_nm": 1.91, "refractive_index_at_589_nm_by_polarisation": {"at 19° from c": 1.84, "along b": 1.89, "at 46° from a": 1.99}, "birefringence_at_long_wavelengths": 0.137, "birefringence_at_589_nm": 0.151, "abbe_number": 21, "onset_of_direct_absorption_at_1_per_μm_eV": 4.34, "onset_above_band_gap_eV": 0.04, "onset_of_direct_absorption_at_10_per_μm_eV": 4.48, "direct_absorption_at_589_nm_per_μm": 0, "efficiency_of_an_ideal_solar_cell_0.5_μm_thick_by_direct_absorption_percent": 0.0}, "ground_state": {"method": "r²SCAN", "program": "dft", "energy_above_hull_meV_per_atom": 0, "magnetic_order": "none"}, "notes_on_the_results": {"notes": ["Every transition is moved up by 1.11 eV, which makes the least direct gap 4.33 eV, as in HSE06. The band gap in HSE06 is 4.30 eV, and without phonons nothing is absorbed between the two.", "The transition across r²SCAN's least direct gap, at a point near k = (0.32, 0, −0.03), is weak: its Kane energy 2|p|²/m is 0.04 eV, as a mean over polarisations. The first transition at that point whose mean Kane energy is 1 eV or more lies 1.44 eV higher.", "The polarisations' onsets lie close together: their spread, from where one reaches 1 per μm to where all do, is 0.04 eV.", "Up to 11 eV, the mean ε₂, smoothed by 0.1 eV, has 6 peaks, of which the lowest in energy and the most prominent are 5.1 at 5.2 eV, 4.7 at 5.8 eV, 3.2 at 9.0 eV and 3.3 at 9.6 eV."]}, "run_times": {"this_property": ["HSE06 single point with band energies (24 atoms, 18 k-points, bands at 9 k-points): 15 s on 16 vCPUs (Intel Xeon).", "r²SCAN single point with independent-particle optics (24 atoms, 60 k-points, 30-point k-mesh for the optics, 154 bands, k·p interpolation between the k-points): 3.1 min on 4 vCPUs (Intel Xeon).", "r²SCAN single point with independent-particle optics (24 atoms, 60 k-points, 1 k-point for the optics, 46 empty bands): 68 s on 4 vCPUs (Intel Xeon).", "Together these used 21 vCPU-minutes."]}}